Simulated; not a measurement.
{"formula": "AgRhO2", "space_group": "R-3m", "property": "band gap under pressure", "method": {"name": "r²SCAN, from cells of slightly less and more volume with the shape and atoms relaxed, at 0 K", "program": "dft", "known_error": "In our tests of r²SCAN on nine mostly stiff crystals without moments, the gap's dE/d ln V was on average 1.0 eV from the measured one and its dE/dP 7 meV per GPa, though a soft crystal's error per GPa can be many times that."}, "notes": ["The remaining notes are on the crystal's structure and ground state.", "r²SCAN puts Cu's and Ag's filled d levels too high, so such a compound's gap is typically 0.8 to 1.5 eV too narrow, and can close."], "caution": "Some of these results are doubtful; see the notes after them.", "structure": {"cell": {"a": 3.075, "c": 18.684}, "sites": [["Ag", "3a", 0, 0, 0], ["Rh", "3b", 0, 0, 0.5], ["O", "6c", 0, 0, 0.1126]], "relaxed_in": "r²SCAN", "starting_structure": "a calculated one from the Materials Project"}, "values": {"gap_slope_with_pressure_meV_per_GPa": 4.2, "gap_slope_with_log_volume_eV": -0.68, "least_direct_gap_slope_with_log_volume_eV": -0.74, "hydrostatic_bulk_modulus_GPa": 160}, "ground_state": {"method": "r²SCAN", "program": "dft", "energy_above_hull_meV_per_atom": 0, "band_gap_eV": 0.86, "magnetic_order": "none"}, "notes_on_the_results": {"notes": ["With 2% less and more volume (steps of 0.02 in ln V), and the shape and atoms relaxed, the pressure changes by +3.34 and −3.06 GPa, which is a bulk modulus of 160 GPa. Each 1% of volume changes a by 0.42% and c by 0.17%.", "The r²SCAN gap changes by +14 meV when squeezed and by −13 meV when stretched, so dE/d ln V is −0.68 eV and dE/dP is 4.2 meV per GPa.", "The least direct gap changes by +16 meV when squeezed and by −14 meV when stretched, so its dE/d ln V is −0.74 eV and its dE/dP is 4.6 meV per GPa.", "A slope of under 1 eV in the volume is within the method's error, so even its sign is unsure."]}, "run_times": {"this_property": ["r²SCAN relaxation in a fixed cell, 5 runs (4 atoms, 800 k-points): from 5 s (2 steps) to 8 s (3 steps) on 4 vCPUs (AMD EPYC), summing to 31 s.", "r²SCAN single point with band energies, 3 runs (4 atoms, 400 k-points, bands at 64 k-points): 4 to 5 s each on 4 vCPUs (AMD EPYC), summing to 13 s.", "Together these used 2.9 vCPU-minutes."]}}